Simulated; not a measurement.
{"formula": "BiF4", "space_group": "I4/mmm", "property": "orbital make-up of the electronic states", "method": {"name": "r²SCAN+rVV10, with Löwdin's projections of the states", "program": "our DFT code", "known_error": "In our tests on 61 crystals, our DFT code and VASP agreed within 0.05 eV on a centre and 1 point on a share nine times in ten, but another choice of orbitals often changes a share by 10 to 60% of itself, and typically moves a centre by 0.1 eV, or by 0.3 for an early metal's d and 0.7 for a metal's p."}, "notes": ["Our DFT code projects the states on free atoms' orbitals, made orthogonal by Löwdin's method, and our own script averages over energy, so counts and shares are approximate.", "A shell's centre is the mean energy of the middle 80% of its filled states, over all its element's atoms, and its marks are the means around their 10% and 90% points. Its count includes its share of the bonds, so a formally empty shell has one too.", "What a shell has below the lowest energy that is counted, as in the 2s bands of N, O and F, is left out, so its count can be short.", "Energies are from the valence-band top, and states are counted down to −12 eV, or −17 for Bi 6s. A shell may have gaps between its marks, so its centre is a mean and needn't be a level. Weight in a distant band can pull a mark far out, and the centre too.", "The shares of the highest filled and the lowest empty state are means over any states that are degenerate with them. Those within 0.3 eV can differ, since a flatter band nearby can outweigh that state.", "The rest of the states lies in shells that aren't named, such as most elements' outer s, or in no orbital, as between the atoms.", "These states are calculated without spin–orbit coupling, which would split Bi 6p.", "The remaining notes are on the crystal's structure and ground state.", "The gap of a halide in r²SCAN+rVV10 is typically 25 to 35% too narrow, by our tests."], "structure": {"cell": {"a": 5.336, "c": 10.536}, "sites": [["Bi", "2a", 0, 0, 0], ["Bi", "2b", 0, 0, 0.5], ["F", "16m", 0.2327, 0.2327, 0.1143]], "relaxed_in": "r²SCAN+rVV10", "starting_structure": "a calculated one from the Materials Project"}, "values": {"filled_shells": {"Bi 6s": {"electrons_per_atom": 1.5, "centre_eV": -8.14, "lower_mark_eV": -9.9, "upper_mark_eV": -0.8}, "Bi 6p": {"electrons_per_atom": 0.9, "centre_eV": -4.47, "lower_mark_eV": -5.2, "upper_mark_eV": -3.3}, "F 2p": {"electrons_per_atom": 5.5, "centre_eV": -2.66, "lower_mark_eV": -4.9, "upper_mark_eV": -1.3}}, "shares_within_0.3_eV_of_the_valence_band_top_percent": {"F 2p": 74, "Bi 6s": 25, "the rest": 1}, "shares_within_0.3_eV_of_the_conduction_band_bottom_percent": {"F 2p": 58, "Bi 6s": 38, "Bi 6p": 2, "the rest": 2}, "shares_of_the_highest_filled_state_percent": {"F 2p": 75, "Bi 6s": 25, "the rest": 1}, "shares_of_the_lowest_empty_state_percent": {"F 2p": 57, "Bi 6s": 36, "Bi 6p": 3, "the rest": 3}}, "ground_state": {"method": "r²SCAN+rVV10", "program": "our DFT code", "energy_above_hull_meV_per_atom": 110, "magnetic_order": "none"}, "notes_on_the_results": {"notes": ["The remaining notes are on the crystal's structure and ground state.", "Another structure of this formula, one from Alexandria in space group I4_1/amd, lies 46 meV per atom below the crystal."]}, "run_times": {"this_property": ["Our DFT code, r²SCAN+rVV10 single point with density of states (10 atoms, 6×6×6 k-mesh, 12×12×12 k-mesh for the density of states): 10 s on 16 vCPUs (AMD EPYC)."]}}